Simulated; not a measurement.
{"formula": "Tl2RuCl6", "space_group": "I4/mmm", "property": "magnetic ground state among collinear orders", "method": {"name": "r²SCAN+rVV10", "program": "dft", "known_error": "On insulators without a U in our tests, it told rightly whether a magnet has a net moment or is an antiferromagnet in 124 of 135, missed measured ordered moments by 0.4 μB on average, and gave an order to 9 of 22 that really have none. Its competing phases and elements may have used any of our builds. Put on one zero, their energies agreed within 0.13 meV per atom in nine of ten, but about one magnetic run in fifty ended in another state."}, "notes": ["The moments are spins alone, and a site's is that within a sphere whose radius is about 0.4 of its atom's shortest bond. That holds only a third to three quarters of a 4d or 5d ion's spin.", "A label such as Cl1 counts that element's sites, in the structure's order.", "The values with spin–orbit coupling rest on a further run, with no atom moved and the spins started along c. All the others leave it out.", "Without a U, the gap in r²SCAN+rVV10 of a compound with moments on an open d shell can be several times too narrow.", "The magnetic orders were compared without spin–orbit coupling, which is strong on Ru, and can change which is lowest."], "caution": "Some of these results are doubtful; see the notes after them.", "values": {"magnetic_order": "antiferromagnetic", "kind_of_order_is_decided_in_this_method": true, "net_moment_μB_per_formula_unit": 0.0, "site_moments_μB": {"Ru": [1.28, -1.28], "Cl1": [0.08, -0.08]}, "with_spin_orbit": {"sizes_of_spin_moments_μB": {"Ru": 1.27}}, "without_it_on_the_same_k_points": {"sizes_of_spin_moments_μB": {"Ru": 1.28}}, "list_of_orders": [{"order": "the ground state's order (spins opposed in 2/3 of the Ru–Ru pairs at 6.81 Å)", "energy_meV_per_magnetic_atom": -4.8}, {"order": "parallel spins", "energy_meV_per_magnetic_atom": 0}, {"order": "spins opposed in half of the Ru–Ru pairs at 6.81 Å", "energy_meV_per_magnetic_atom": 3.0}, {"order": "no moments", "energy_meV_per_magnetic_atom": 446}]}, "structure": {"cell": {"a": 6.977, "c": 9.277}, "sites": [["Tl", "4d", 0, 0.5, 0.25], ["Ru", "2a", 0, 0, 0], ["Cl", "4e", 0, 0, 0.2476], ["Cl", "8h", 0.2378, 0.2378, 0]], "relaxed_in": "r²SCAN+rVV10", "starting_structure": "a calculated one, made by putting other elements into a structure from the Materials Project or the Crystallography Open Database and relaxing it with the learned potential PET-OMat"}, "ground_state": {"method": "r²SCAN+rVV10", "program": "dft", "energy_above_hull_meV_per_atom": 0}, "notes_on_the_results": {"notes": ["By their coarse meshes of k-points, the list's energies can be several meV off.", "The crystal's relaxation began in space group Fm-3m with 9 atoms in the primitive cell, and didn't keep that symmetry.", "Spins are opposed in all of the Ru–Ru pairs at 6.77 Å and in none at 6.98 Å. The spins form alternating (001) layers, 4.6 Å apart. In the usual cubic axes of the undistorted crystal, they are (100) layers. With its spins parallel, the net moment is 2.00 μB per formula unit, which counts the spin outside the spheres too.", "This is the lowest state found from eight collinear starts. The list's distances and energies, per Ru, are from rougher runs with fewer k-points, on the structure to which parallel spins first relaxed. With the two compared states relaxed and with the full k-points, this state lies 16.3 meV per Ru below parallel spins. In the list, the states at 0, +3.0 and +446 are metals.", "This order ends lower than in the list, after a relaxation that strains the crystal by up to 3.7% and shifts atoms by up to 0.06 Å.", "The starting structure's symmetry leaves electrons in a partly filled degenerate level, which this order's lower symmetry splits. Parallel spins weren't found with the same distortion, so the small difference between the two may hold more than a coupling of the spins."]}}